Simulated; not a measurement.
{"formula": "La2NiAl6Si4", "space_group": "R-3m", "property": "Bader charges", "method": {"name": "r²SCAN, with Bader's analysis of the density", "program": "our DFT code", "known_error": "In our tests on over 100 crystals, our DFT code's and VASP's mean charges of an element differed by 0.01 e in the median, and by about 0.3 e at most, in perchlorates, where our DFT code's match a calculation with all the electrons."}, "notes": ["Sites are numbered by element in the order of the structure's list, and are given only where an element's atoms differ by 0.05 e or more.", "A Bader charge is not an oxidation state: in a salt it's usually smaller, and in an alloy it also counts how the atoms share the space.", "Our own script averages the atoms' charges, and gives any maximum of the density on a bond between two like atoms of a non-metal or metalloid to those atoms.", "Electrons between the atoms, as in an electride, count as an atom's unless the density has a maximum there."], "structure": {"cell": {"a": 4.144, "c": 52.792}, "sites": [["La", "6c", 0, 0, 0.4314], ["Ni", "3a", 0, 0, 0], ["Al", "6c", 0, 0, 0.0453], ["Al", "6c", 0, 0, 0.1842], ["Al", "6c", 0, 0, 0.321], ["Si", "6c", 0, 0, 0.136], ["Si", "6c", 0, 0, 0.2709]], "relaxed_in": "r²SCAN", "starting_structure": "a calculated one, made by putting other elements into a structure from the Materials Project or the Crystallography Open Database and relaxing it with the learned potential PET-OMat"}, "values": {"mean_charges_e": {"La": 1.44, "Ni": -3.5, "Al": 1.72, "Si": -2.42}, "charges_of_unlike_sites_e": {"Al1": 1.73, "Al2": 1.83, "Al3": 1.59, "Si1": -2.49, "Si2": -2.34}, "mean_basin_volumes_Å3": {"La": 23.1, "Ni": 29.9, "Al": 8.8, "Si": 33.3}}, "ground_state": {"method": "r²SCAN", "program": "our DFT code", "energy_above_hull_meV_per_atom": 0, "magnetic_order": "none"}, "run_times": {"this_property": ["Our DFT code, r²SCAN single point with Bader charges (13 atoms, 361 k-points): 29 s on 4 vCPUs (AMD EPYC)."]}}